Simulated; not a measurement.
{"formula": "Pb2CdUO6", "space_group": "P2_1/c", "property": "electric field gradients and quadrupole couplings", "method": {"name": "r²SCAN", "program": "dft", "known_error": "In our tests on 74 crystals, 83 quadrupole couplings of various elements lay typically 10% from the measured ones, and within 25% four times in five, though small ones can be far off."}, "notes": ["The gradients are for atoms at rest. Vzz is the tensor's principal value of largest size. A coupling is the size of eQVzz/h, for the isotope's tabulated quadrupole moment Q (Stone, IAEA, INDC(NDS)-0833, 2021). A site's number counts its element's sites in the structure's order. The gradients are calculated with harder PAW data than usual, which can change the gradients at elements other than U by about a tenth.", "Spin–orbit coupling is left out, which can move the gradients at and beside Pb and U. In our tests it moved some heavy elements' by next to nothing, and Bi's in Bi₂Se₃ by over half.", "The remaining notes are on the crystal's structure and ground state.", "Where empty 5f levels set the gap, that in r²SCAN can be far narrower than a hybrid functional's, and we haven't tested it against measurement.", "With spin–orbit coupling a gap in r²SCAN is usually too narrow, so it needn't be nearer the real one than the gap without."], "caution": "Some of these results are doubtful; see the notes after them.", "structure": {"cell": {"a": 5.884, "b": 6.1, "c": 10.408, "beta": 124.46}, "sites": [["Pb", "4e", 0.2453, 0.0462, 0.7341], ["Cd", "2a", 0, 0, 0], ["U", "2d", 0.5, 0, 0.5], ["O", "4e", 0.1672, 0.1742, 0.4751], ["O", "4e", 0.2774, 0.7255, 0.4518], ["O", "4e", 0.3497, 0.0415, 0.2577]], "relaxed_in": "r²SCAN", "starting_structure": "a calculated one from the Materials Project"}, "values": {"sites": {"Pb": {"Vzz_1e21_V_per_m2": -11.8, "asymmetry": 0.25}, "Cd": {"Vzz_1e21_V_per_m2": 6.33, "asymmetry": 0.8}, "U": {"Vzz_1e21_V_per_m2": -23.6, "asymmetry": 0.23, "Vzz_axis": "at 76° to its shortest bond (to O)"}, "O1": {"Vzz_1e21_V_per_m2": -2.0, "asymmetry": 0.25, "isotope": "17O", "quadrupole_coupling_size_MHz": 1.24, "highest_NQR_line_MHz": 0.367}, "O2": {"Vzz_1e21_V_per_m2": 1.88, "asymmetry": 0.39, "isotope": "17O", "quadrupole_coupling_size_MHz": 1.16, "highest_NQR_line_MHz": 0.339}, "O3": {"Vzz_1e21_V_per_m2": -2.33, "asymmetry": 0.37, "isotope": "17O", "quadrupole_coupling_size_MHz": 1.44, "highest_NQR_line_MHz": 0.421}}}, "ground_state": {"method": "r²SCAN", "program": "dft", "energy_above_hull_meV_per_atom": 20, "magnetic_order": "none"}, "notes_on_the_results": {"notes": ["Where the asymmetry is near 1, Vzz's sign and axis say little."]}, "run_times": {"this_property": ["r²SCAN single point with electric field gradients (20 atoms, 126 k-points, 800 eV cutoff): 50 s on 16 vCPUs (AMD EPYC)."]}}